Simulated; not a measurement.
{"formula": "MgAl2O4", "space_group": "Fd-3m", "property": "the optical frequencies, with the atoms that move in each", "method": {"name": "lattice dynamics at Γ, starting from the crystal as relaxed in MS2", "program": "VASP 6.6.1", "run_in": "MS2", "as_run": ["VASP calculated the vibrations at Γ from displacements in MS2, for the relaxed crystal."], "in_general": "The harmonic frequencies at the zone centre of the primitive cell are calculated in the ground state's own method and magnetic order, for a metal or an insulator. They leave out the longitudinal shift, anharmonicity and the rest of the zone, so they can't show that a crystal is stable. Against 15 or more crystals' measurements, r²SCAN's and HSE06's highest frequency was typically 2 or 3% off, more if soft. Our DFT code gives the force constants, or VASP the forces on displaced atoms, from which our own scripts take them. The scripts impose the crystal's symmetry and the acoustic sum rule, and find the modes."}, "notes": ["VASP calculated the vibrations at Γ from displacements in MS2, for the relaxed crystal."], "values": {"lowest_optical_vibration_at_Γ_in_cm⁻¹": 261, "highest_vibration_at_Γ_without_the_longitudinal_shift_in_cm⁻¹": 766}, "structure": {"origin_choice": 2, "cell": {"a": 8.079}, "sites": [["Mg", "8a", 0.125, 0.125, 0.125], ["Al", "16d", 0.5, 0.5, 0.5], ["O", "32e", 0.2635, 0.2635, 0.2635]], "relaxed_in": "MS2", "starting_structure": "a measured one from the Crystallography Open Database"}, "notes_on_the_results": {"notes": ["Optical vibrations at Γ in cm⁻¹, each with the element that has the largest share of its kinetic energy: 261 (×3, 79% Al), 305 (×3, 50% Mg), 312 (×3, 70% Mg), 343 (×3, 100% O), 392 (×2, 100% Al), 406 (×2, 100% O), 458 (×3, 79% O), 477 (×3, 52% Al), 557 (×3, 77% O), 581 (×3, 47% Al), 597 (×2, 100% O), 655 (99% Al), 667 (×3, 93% O), 676 (×3, 61% O), 751 (99% O), 766 (100% O). In a polar crystal these are the transverse frequencies.", "Each element's frequency in cm⁻¹, if one of its atoms moved in every primitive cell, all in step, with the other atoms held, as a root mean square over sites and directions: Mg 403, Al 450 and O 525. The root mean square of all the frequencies at Γ, with the three acoustic ones as zero, is 488 cm⁻¹."]}, "run_times": {"this_calculation": ["VASP, MS2 forces in one displaced cell for Γ phonons, 4 runs (14 atoms, 4×4×4 k-mesh): 38 to 67 s each on 16 vCPUs, summing to 3.4 min."]}}